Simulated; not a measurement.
{"formula": "LaPtAs", "space_group": "P6_3/mmc", "property": "plasma frequency and Fermi velocity", "method": {"name": "r²SCAN", "program": "The DFT code and BoltzTraP2 26.3.1", "known_error": "In our tests on 28 metals, its plasma frequencies missed the measured ones by 13% in the median and were mostly too high, most of all in the magnets Fe and FeSn, at 1.7 and 2.6 times the measured."}, "notes": ["BoltzTraP2 interpolated the bands from 2028 irreducible k-points. The sums over the Fermi surface are at 300 K, without spin–orbit coupling. The plasma frequency is Drude's, unscreened. All electrons are taken to have one mean free path λ, which isn't calculated. Correlations that make electrons heavier are left out."], "values": {"plasma_frequency_eV": 1.95, "rms_fermi_velocity_1e5_m_per_s": 4.18, "resistivity_times_mean_free_path_1e-16_ohm_m2": 56.7, "lowest_plasma_frequency_eV": 1.25, "highest_plasma_frequency_eV": 2.23, "resistivity_times_mean_free_path_along_best_axis_1e-16_ohm_m2": 45.4, "resistivity_times_mean_free_path_along_worst_axis_1e-16_ohm_m2": 113}, "structure": {"cell": {"a": 4.369, "c": 8.195}, "sites": [["La", "2a", 0, 0, 0], ["Pt", "2c", "1/3", "2/3", 0.25], ["As", "2d", "1/3", "2/3", 0.75]], "relaxed_in": "r²SCAN", "starting_structure": "a calculated one from the Alexandria database"}, "ground_state": {"method": "r²SCAN", "program": "dft", "energy_above_hull_meV_per_atom": 0, "magnetic_order": "none"}, "notes_on_the_results": {"notes": ["The plasma frequency is 2.23 eV in the ab plane and 1.25 along c, with a root mean square of 1.95. On their own k-mesh, these sums have 0.19 states per eV and atom at the Fermi level.", "The resistivity times λ is 45.4 × 10⁻¹⁶ Ω m² in the ab plane and 113 along c, with a harmonic mean of 56.7."]}, "run_times": {"this_property": ["r²SCAN single point with band energies, 2 runs (6 atoms, 405 k-points): 11 s (bands at 64 k-points) and 18 s (bands at 135 k-points) on 4 vCPUs (AMD EPYC).", "r²SCAN single point with band energies, 7 runs (6 atoms, 405 k-points): from 8 s (bands at 288 k-points) to 28 s (bands at 2,028 k-points) on 16 vCPUs (AMD EPYC), summing to 99 s.", "BoltzTraP2, band interpolation and Boltzmann transport, 5 runs (6 atoms, 6 bands): from 4 s (64 irreducible k-points) to 33 s (2,028 irreducible k-points) on 4 vCPUs, summing to 52 s.", "Together these used 32 vCPU-minutes."]}}